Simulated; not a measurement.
{"material": "amorphous SiO₂/largely crystalline HfO₂ with an oxide layer of 50% Y and 50% Zr", "family": "dipole layers between amorphous silica and largely crystalline hafnia", "design": {"dopant": "Y", "codopant": "Zr", "share": 50}, "added_cations_1e14_per_cm2": {"Y": 3.63, "Zr": 3.63}, "method": "Learned potentials made this structure. NEP89 quenched the two films, and PET-MAD relaxed them, and then, with every mass set to 25 u, melted the middle of the stack at 5000 K, held it at 3200 K for 4.5 ps, cooled it to 1400 K in 9 ps and then to 100 K, and relaxed it. r²SCAN at 500 eV (PAW, Γ point, dipole correction) then relaxed it for up to 12 steps, towards 0.12 eV/Å. Atoms tagged 0 stayed where the potentials put them, and those tagged 2 moved as one body. The undoped stacks' and crystalline oxides' values were calculated beforehand in the DFT code, with the same PAW files. A threshold shift is the vacuum step of a blank, which is the same stack with a layer of HfO₂, less this stack's.", "check_against_measurements": "This method missed its check: for six elements, differences between mean shifts were 0.32 V off, where 0.25 was allowed and predicting no change gives 0.44. That supports a large change's direction, and not its size. The other quantities are unchecked. Measured with Y alone, in other stacks: −0.14 V for 0.1 nm of its oxide, and −0.22 V for 0.7 nm (Zheng et al., IEEE Transactions on Electron Devices, 2022). No measured shift was compared for Zr.", "limits": "There is no silicon channel, gate metal or fixed charge, and the layer was put at the interface by hand. The potentials have no explicit long-range electrostatics. PET-MAD's energies favour large dipoles more than r²SCAN's do, so it probably exaggerates differences between layers. The slab's free faces can set its gap. The melt's height is fixed by an assumed volume for each oxide, which the added thickness mostly repeats.", "note": "This is one small glass. Its step scatters from glass to glass by 0.6 to 1.2 V, depending on the layer, so only the mean of many is a prediction. A state's shares are as the DFT code divides it among the atoms, and another division would give other shares.", "zero_of_the_shifts": "The blank only adds HfO₂ to HfO₂, which should shift nothing, yet its vacuum step lies 0.26 ± 0.05 V from that of the stack with no layer, for an unknown cause. So the zero of these shifts is unsure by about that much, and those from the blank were mostly more negative than the measured ones.", "threshold_shift_of_all_cells_V": {"mean": -0.286, "standard_error": 0.068, "cells": 128, "mean_from_the_stack_with_no_layer": -0.021}, "r2SCAN": {"vacuum_step_hafnia_less_silica_eV": -1.794, "slab_gap_eV": 3.962, "highest_filled_state_shares": {"O": 0.94, "Si": 0.01, "Hf": 0.02, "Zr": 0.03, "Y": 0.0}, "lowest_empty_state_shares": {"O": 0.4, "Si": 0.0, "Hf": 0.6, "Zr": 0.0, "Y": 0.0}, "threshold_shift_V": 0.186, "largest_force_left_eV_per_angstrom": 0.103, "dopants": {"Y": {"effective_coordination_number": 5.59, "oxygen_bond_angstrom": 2.3, "share_of_its_oxygens_on_Si": 0.2, "share_of_its_oxygens_on_Hf": 0.75}, "Zr": {"effective_coordination_number": 4.4, "oxygen_bond_angstrom": 2.029, "share_of_its_oxygens_on_Si": 0.44, "share_of_its_oxygens_on_Hf": 0.38}}, "Si_O_Si_bridges": 44, "oxygens_on_one_Si": 8, "O_O_bonds": 0}, "structure_from_the_learned_potentials": {"cell_angstrom": [10.5, 10.5, 29.0], "elements": "O O O Si O Si O Si O O O Si Si O Si O Si O O Si O O O Si Si O O O Si Si O Si O Si O Si O Si O Si O O Si O Si O O O O Si O O O O O O O O O O Si O Si O Si O O O O O Si O Hf Hf O Hf O O O O O O Hf O Hf Hf O Hf O Hf O O O O O Hf Hf Hf O O Hf O Hf O O O O Hf Hf O O O Hf O O O Hf O O Hf O O O Hf O O O O O O Hf O Hf O O O Hf O O Hf O O Hf O O Zr O O O Y O O Zr O Zr O Y O O O Y O O Zr Y O", "tags": "1110100110100011111010010000001110010101011001001011010100111100100011102221121221221211112211121112121211212121221211222122212121112122121212211111111111111111111111", "positions_angstrom": [[2.547, 6.082, 9.978], [2.327, 2.836, 12.974], [4.366, 0.271, 9.67], [3.048, 6.274, 8.402], [3.684, 4.696, 11.77], [3.704, 4.766, 5.937], [3.866, 1.414, 7.448], [4.26, 0.619, 11.237], [9.901, 7.922, 11.748], [5.513, 8.206, 5.322], [5.922, 5.981, 9.824], [8.765, 9.824, 6.255], [5.03, 0.634, 8.264], [2.208, 0.648, 5.499], [1.382, 10.059, 11.752], [5.475, 10.276, 11.954], [5.628, 7.326, 8.957], [7.949, 9.561, 11.13], [8.505, 1.479, 9.819], [8.962, 6.721, 6.446], [7.307, 5.515, 12.008], [8.94, 5.704, 7.726], [10.147, 10.12, 5.411], [2.774, 6.057, 11.628], [7.987, 1.631, 8.242], [7.657, 6.452, 5.476], [0.04, 3.918, 8.883], [5.44, 9.821, 7.373], [5.764, 9.775, 5.766], [8.961, 4.293, 8.522], [2.838, 0.312, 11.972], [6.439, 9.07, 11.433], [0.634, 1.273, 9.132], [3.611, 1.467, 5.847], [2.461, 5.691, 5.334], [7.243, 6.586, 13.214], [8.666, 0.412, 7.445], [9.29, 1.506, 11.283], [1.766, 6.825, 7.581], [0.644, 10.126, 9.035], [6.324, 6.992, 7.52], [8.07, 4.453, 9.836], [3.118, 3.19, 11.63], [6.371, 1.542, 8.314], [6.106, 6.777, 5.914], [10.426, 0.351, 11.689], [8.414, 3.063, 7.592], [5.112, 5.533, 5.511], [1.614, 9.543, 10.21], [1.471, 6.856, 5.972], [5.932, 8.545, 9.986], [9.781, 9.268, 9.338], [4.819, 0.511, 5.171], [1.364, 5.938, 12.549], [8.879, 8.308, 6.851], [4.43, 2.213, 11.437], [3.632, 4.993, 7.558], [3.628, 3.132, 5.525], [3.598, 7.231, 12.393], [10.27, 2.799, 11.165], [9.038, 8.477, 10.535], [6.604, 7.978, 12.642], [1.202, 9.896, 5.917], [1.726, 8.403, 5.437], [7.405, 5.786, 10.429], [1.096, 9.805, 7.521], [4.09, 7.516, 8.601], [7.354, 10.024, 5.438], [8.261, 1.726, 12.513], [2.224, 3.067, 10.257], [0.702, 2.771, 9.829], [10.402, 6.494, 5.704], [4.143, 9.447, 23.395], [9.399, 9.442, 23.408], [5.289, 0.694, 23.829], [2.904, 9.53, 19.591], [7.086, 5.689, 17.952], [0.363, 2.442, 22.011], [3.627, 9.563, 14.573], [5.615, 5.946, 22.01], [5.285, 4.197, 23.825], [1.801, 9.498, 17.952], [4.139, 5.943, 23.395], [8.145, 2.442, 21.825], [5.59, 0.577, 18.307], [1.48, 0.694, 22.293], [2.264, 2.062, 15.519], [5.28, 4.298, 14.769], [10.453, 4.65, 16.127], [8.286, 5.863, 19.627], [0.366, 9.444, 22.012], [8.14, 5.946, 21.824], [1.618, 0.666, 20.143], [1.615, 4.249, 20.197], [4.74, 6.248, 18.877], [1.475, 7.693, 22.289], [5.666, 4.284, 18.475], [2.73, 2.471, 19.739], [7.413, 7.712, 20.029], [2.849, 0.699, 23.768], [8.432, 9.219, 16.325], [0.042, 7.688, 23.823], [2.922, 5.821, 19.65], [5.285, 7.694, 23.826], [9.669, 6.251, 18.175], [9.392, 0.751, 19.859], [8.103, 0.694, 23.786], [5.723, 7.628, 17.708], [4.14, 2.443, 23.397], [1.834, 5.714, 17.999], [2.888, 5.94, 21.806], [7.305, 7.633, 16.318], [1.476, 4.192, 22.29], [2.894, 9.455, 21.808], [6.87, 0.585, 20.149], [5.62, 9.447, 22.016], [8.289, 2.472, 19.6], [3.538, 5.153, 14.597], [2.846, 4.195, 23.764], [9.397, 2.44, 23.407], [0.36, 5.941, 22.007], [1.726, 7.186, 15.088], [8.1, 7.694, 23.781], [6.731, 4.194, 22.307], [0.042, 4.191, 23.825], [6.968, 4.26, 20.169], [2.893, 2.442, 21.807], [6.601, 2.411, 18.363], [2.846, 7.696, 23.758], [5.064, 4.08, 16.644], [8.202, 9.615, 19.676], [7.504, 3.715, 15.025], [9.394, 5.94, 23.406], [8.005, 0.392, 15.346], [8.099, 4.193, 23.781], [8.149, 9.452, 21.825], [0.268, 4.244, 18.129], [0.046, 0.691, 23.828], [2.087, 7.68, 20.086], [6.735, 0.695, 22.31], [9.945, 8.208, 15.526], [5.619, 2.444, 22.017], [6.73, 7.695, 22.308], [9.547, 9.328, 18.035], [8.729, 6.593, 13.895], [7.379, 1.914, 14.257], [4.671, 9.081, 18.758], [6.244, 6.026, 14.357], [4.076, 3.934, 19.605], [8.409, 5.636, 15.957], [1.299, 9.069, 13.017], [4.515, 7.459, 16.263], [3.565, 7.578, 14.45], [5.352, 2.272, 14.175], [3.738, 1.006, 14.908], [7.008, 9.608, 17.943], [1.725, 4.019, 14.646], [4.812, 0.822, 16.562], [8.232, 7.137, 10.02], [1.583, 2.638, 18.144], [0.874, 7.6, 17.162], [4.026, 0.945, 19.472], [9.465, 2.53, 17.931], [0.236, 7.456, 13.495], [0.351, 0.763, 18.224], [9.462, 4.199, 19.779]]}, "structure_after_r2SCAN": {"cell_angstrom": [10.5, 10.5, 29.0], "elements": "O O O Si O Si O Si O O O Si Si O Si O Si O O Si O O O Si Si O O O Si Si O Si O Si O Si O Si O Si O O Si O Si O O O O Si O O O O O O O O O O Si O Si O Si O O O O O Si O Hf Hf O Hf O O O O O O Hf O Hf Hf O Hf O Hf O O O O O Hf Hf Hf O O Hf O Hf O O O O Hf Hf O O O Hf O O O Hf O O Hf O O O Hf O O O O O O Hf O Hf O O O Hf O O Hf O O Hf O O Zr O O O Y O O Zr O Zr O Y O O O Y O O Zr Y O", "tags": "1110100110100011111010010000001110010101011001001011010100111100100011102221121221221211112211121112121211212121221211222122212121112122121212211111111111111111111111", "positions_angstrom": [[2.536, 6.027, 9.947], [2.667, 2.746, 12.987], [4.341, 0.159, 9.615], [3.048, 6.274, 8.402], [3.813, 4.676, 11.677], [3.704, 4.766, 5.937], [3.866, 1.414, 7.448], [4.326, 0.602, 11.146], [10.145, 7.882, 11.564], [5.513, 8.206, 5.322], [5.917, 6.0, 9.807], [8.765, 9.824, 6.255], [5.03, 0.634, 8.264], [2.208, 0.648, 5.499], [1.433, 10.101, 11.697], [5.569, 10.32, 11.871], [5.632, 7.343, 8.939], [8.062, 9.5, 11.164], [8.519, 1.471, 9.807], [8.962, 6.721, 6.446], [7.244, 5.518, 11.977], [8.94, 5.704, 7.726], [10.147, 10.12, 5.411], [2.847, 6.006, 11.567], [7.987, 1.631, 8.242], [7.657, 6.452, 5.476], [0.04, 3.918, 8.883], [5.44, 9.821, 7.373], [5.764, 9.775, 5.766], [8.961, 4.293, 8.522], [2.91, 0.36, 11.921], [6.516, 9.09, 11.369], [0.646, 1.304, 9.114], [3.611, 1.467, 5.847], [2.461, 5.691, 5.334], [7.286, 6.648, 13.125], [8.666, 0.412, 7.445], [9.304, 1.514, 11.262], [1.766, 6.825, 7.581], [0.655, 10.158, 9.014], [6.324, 6.992, 7.52], [8.064, 4.436, 9.833], [3.275, 3.165, 11.546], [6.371, 1.542, 8.314], [6.106, 6.777, 5.914], [10.474, 0.385, 11.669], [8.414, 3.063, 7.592], [5.112, 5.533, 5.511], [1.659, 9.598, 10.164], [1.471, 6.856, 5.972], [6.02, 8.577, 9.919], [9.801, 9.288, 9.296], [4.819, 0.511, 5.171], [1.482, 5.786, 12.534], [8.879, 8.308, 6.851], [4.544, 2.197, 11.203], [3.632, 4.993, 7.558], [3.628, 3.132, 5.525], [3.643, 7.245, 12.228], [10.279, 2.815, 11.166], [9.128, 8.435, 10.486], [6.569, 8.012, 12.596], [1.202, 9.896, 5.917], [1.726, 8.403, 5.437], [7.397, 5.776, 10.401], [1.096, 9.805, 7.521], [4.09, 7.516, 8.601], [7.354, 10.024, 5.438], [8.241, 1.727, 12.45], [2.228, 3.068, 10.296], [0.712, 2.786, 9.831], [10.402, 6.494, 5.704], [4.389, 9.713, 22.974], [9.646, 9.708, 22.986], [5.535, 0.96, 23.408], [3.132, 9.835, 19.147], [7.268, 5.84, 17.584], [0.609, 2.708, 21.589], [3.717, 9.705, 14.337], [5.861, 6.212, 21.589], [5.532, 4.463, 23.403], [2.062, 9.795, 17.512], [4.385, 6.21, 22.973], [8.391, 2.708, 21.403], [5.836, 0.838, 17.771], [1.726, 0.96, 21.871], [2.105, 1.899, 15.386], [5.334, 4.408, 14.594], [10.634, 4.873, 15.779], [8.466, 6.092, 19.249], [0.612, 9.71, 21.59], [8.387, 6.212, 21.402], [1.866, 0.956, 19.707], [1.814, 4.532, 19.783], [4.987, 6.487, 18.548], [1.721, 7.959, 21.867], [5.84, 4.483, 18.144], [2.958, 2.741, 19.32], [7.614, 7.962, 19.601], [3.095, 0.965, 23.346], [8.661, 9.364, 16.009], [0.288, 7.954, 23.401], [3.149, 6.095, 19.25], [5.531, 7.96, 23.404], [9.859, 6.476, 17.829], [9.668, 1.017, 19.319], [8.35, 0.96, 23.364], [5.97, 7.871, 17.412], [4.386, 2.71, 22.976], [2.049, 5.986, 17.62], [3.134, 6.207, 21.384], [7.518, 7.803, 16.025], [1.723, 4.458, 21.868], [3.14, 9.721, 21.386], [7.138, 0.863, 19.735], [5.866, 9.713, 21.594], [8.527, 2.7, 19.173], [3.61, 5.268, 14.412], [3.092, 4.461, 23.342], [9.643, 2.706, 22.985], [0.606, 6.207, 21.585], [1.907, 7.31, 14.899], [8.346, 7.961, 23.359], [6.977, 4.461, 21.885], [0.288, 4.457, 23.403], [7.181, 4.482, 19.788], [3.139, 2.708, 21.385], [6.851, 2.655, 17.932], [3.092, 7.962, 23.336], [4.995, 4.092, 16.448], [8.469, 9.893, 19.267], [7.536, 3.778, 14.867], [9.641, 6.206, 22.984], [8.231, 0.572, 15.166], [8.345, 4.459, 23.359], [8.395, 9.718, 21.403], [0.48, 4.543, 17.832], [0.293, 0.957, 23.406], [2.3, 7.969, 19.646], [6.981, 0.961, 21.888], [10.137, 8.331, 15.19], [5.866, 2.71, 21.595], [6.976, 7.961, 21.886], [9.833, 9.507, 17.658], [8.816, 6.683, 13.67], [7.299, 1.978, 14.154], [4.918, 9.379, 18.365], [6.378, 6.112, 14.338], [4.296, 4.224, 19.343], [8.549, 5.715, 15.703], [1.398, 9.112, 12.949], [4.712, 7.654, 16.015], [3.714, 7.727, 14.257], [5.319, 2.497, 13.868], [3.652, 1.155, 14.514], [7.265, 9.846, 17.575], [1.799, 4.157, 14.445], [5.161, 1.0, 15.98], [8.269, 7.108, 10.038], [1.826, 2.982, 17.736], [1.056, 7.871, 16.899], [4.234, 1.271, 18.857], [9.695, 2.866, 17.508], [0.37, 7.462, 13.374], [0.655, 1.1, 17.593], [9.669, 4.446, 19.443]]}, "run_times": ["melt and quench of 2 cells with the learned potential PET-MAD, 64 runs (166 atoms): 2,063 to 6,118 s each on 4 vCPUs (AMD EPYC, Intel Xeon).", "r²SCAN relaxation, 128 runs (166 atoms): 125 to 1,102 s each on 16 vCPUs (AMD EPYC, Intel Xeon).", "HSE06 single point, 4 runs (166 atoms): 423 to 1,475 s each on 16 vCPUs (AMD EPYC, Intel Xeon)."]}